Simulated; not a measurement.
{"formula": "Y2Zn4Al3", "space_group": "Cmce", "property": "orbital make-up of the electronic states", "method": {"name": "r²SCAN, with Löwdin's projections of the states", "program": "our DFT code", "known_error": "In our tests on 61 crystals, our DFT code and VASP agreed within 0.05 eV on a centre and 1 point on a share nine times in ten, but another choice of orbitals often changes a share by 10 to 60% of itself, and typically moves a centre by 0.1 eV, or by 0.3 for an early metal's d and 0.7 for a metal's p."}, "notes": ["Our DFT code projects the states on free atoms' orbitals, made orthogonal by Löwdin's method, and our own script averages over energy, so counts and shares are approximate.", "A shell's centre is the mean energy of the middle 80% of its filled states, over all its element's atoms, and its marks are the means around their 10% and 90% points. Its count includes its share of the bonds, so a formally empty shell has one too.", "In our tests against measurement (in arXiv:1505.05245 and arXiv:2007.11150), r²SCAN put the d states of Zn and Cd 1.6 to 3.2 eV too high.", "Energies are from the Fermi level, and states are counted down to −17 eV. A shell may have gaps between its marks, so its centre is a mean and needn't be a level. Weight in a distant band can pull a mark far out, and the centre too.", "Densities of states are of both spins, and are converged to about 5%, except beside narrow peaks and in dips. Those at the Fermi level are averaged over about 0.1 eV, so beside a steep edge they take in its tail.", "The rest of the states lies in shells that aren't named, such as most elements' outer s, or in no orbital, as between the atoms. Most metals' empty p shells aren't projected on, so their neighbours' counts and shares take in part of that weight.", "The d shell of Y is wide enough to take in part of the neighbours' states, so its weight in the filled states and at the Fermi level can be too high."], "values": {"filled_shells": {"Y 4d": {"electrons_per_atom": 2.5, "centre_eV": -2.02, "lower_mark_eV": -6.1, "upper_mark_eV": -0.3}, "Zn 3d": {"electrons_per_atom": 9.9, "centre_eV": -7.6, "lower_mark_eV": -7.9, "upper_mark_eV": -7.3}, "Al 3p": {"electrons_per_atom": 2.9, "centre_eV": -3.07, "lower_mark_eV": -7.2, "upper_mark_eV": -0.7}}, "states_at_the_fermi_level_per_eV_per_atom": 0.47, "mean_states_per_eV_per_atom_in_ranges_from_the_fermi_level": {"−1.5 to 0 eV": 0.47, "−0.3 to 0 eV": 0.44, "0 to 0.3 eV": 0.52, "0 to 1.5 eV": 0.35}, "shares_at_the_fermi_level_percent": {"Y 4d": 53, "Al 3p": 21, "Zn 3d": 1, "the rest": 25}, "states_at_the_fermi_level_per_eV_per_atom_of_its_element": {"Y 4d": 1.11, "Zn 3d": 0.014, "Al 3p": 0.3}}, "structure": {"cell": {"a": 5.721, "b": 15.257, "c": 7.584}, "sites": [["Y", "8f", 0, 0.1049, 0.4013], ["Zn", "8e", 0.25, 0.4346, 0.25], ["Zn", "8f", 0, 0.1731, 0.0155], ["Al", "4a", 0, 0, 0], ["Al", "8e", 0.25, 0.2674, 0.25]], "relaxed_in": "r²SCAN", "starting_structure": "a calculated one from the Alexandria database"}, "ground_state": {"method": "r²SCAN", "program": "our DFT code", "energy_above_hull_meV_per_atom": 94, "magnetic_order": "none"}, "notes_on_the_results": {"notes": ["Within 1.5 eV of the Fermi level the density of states, per eV and atom and averaged over about 0.1 eV, is highest (0.56) at −0.70 eV. Within 1.5 eV of the Fermi level it is lowest (0.19) at +0.90 eV."]}, "run_times": {"this_property": ["Our DFT code, r²SCAN single point with density of states (18 atoms, 245 k-points, 1,296-point k-mesh for the density of states): 60 s on 16 vCPUs (Intel Xeon)."]}}